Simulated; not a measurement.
{"formula": "K3MgNp2O9", "space_group": "P3m1", "property": "magnetic ground state among collinear orders", "method": {"name": "r²SCAN+U (U = 1 eV on Np)", "program": "dft", "known_error": "Our tests don't give its error for the magnetic order of a compound of Np or Pu, and it can choose the wrong order, or give one to a crystal that really has none."}, "notes": ["The moments are spins alone, and a site's is that within a sphere whose radius is about 0.4 of its atom's shortest bond.", "A label such as Np2 counts that element's sites, in the structure's order.", "The values with spin–orbit coupling rest on a further run, with no atom moved and the spins started along c. All the others leave it out. A small change in an actinide's spin doesn't show that the coupling matters little.", "The moments on neptunium are the spins alone, without the orbital moment, which opposes the spin and is usually as large or larger. The real moments on neptunium, and their order, may be quite different, or they may vanish.", "With spin–orbit coupling a gap in r²SCAN+U is usually too narrow, so it needn't be nearer the real one than the gap without.", "The nearest spins form triangles, whose three spins can't all be opposed. So a non-collinear order, which this search leaves out, may be lower.", "With a U, an order of the f orbitals can distort a crystal far more than it really does."], "caution": "Some of these results are doubtful; see the notes after them.", "structure": {"cell": {"a": 5.865, "c": 7.211}, "sites": [["K", "1a", 0, 0, 0], ["K", "1b", "1/3", "2/3", 0.3373], ["K", "1c", "2/3", "1/3", 0.6532], ["Mg", "1a", 0, 0, 0.4908], ["Np", "1b", "1/3", "2/3", 0.8204], ["Np", "1c", "2/3", "1/3", 0.1751], ["O", "3d", 0.1728, 0.8272, 0.6685], ["O", "3d", 0.4971, 0.5029, 0.9915], ["O", "3d", 0.8293, 0.1707, 0.326]], "relaxed_in": "r²SCAN+U (U = 1 eV on Np)", "starting_structure": "a calculated one from the Alexandria database"}, "values": {"magnetic_order": "antiferromagnetic", "kind_of_order_is_decided_in_this_method": false, "net_moment_μB_per_formula_unit": 0.0, "site_moments_μB": {"Np2": [1.01, -1.01], "O3": [0.06, -0.06]}, "with_spin_orbit": {"sizes_of_spin_moments_μB": {"Np": {"from": 0.01, "to": 0.94}}}, "without_it_on_the_same_k_points": {"sizes_of_spin_moments_μB": {"Np": {"from": 0.01, "to": 1.01}}}, "list_of_orders": [{"order": "the ground state's order (spins opposed in 2/3 of the Np2–Np2 pairs at 5.87 Å and none at 7.21 Å)", "energy_meV_per_magnetic_atom": -0.6}, {"order": "spins opposed in 2/3 of the Np2–Np2 pairs at 5.87 Å and all at 7.21 Å", "energy_meV_per_magnetic_atom": -0.5}, {"order": "parallel spins", "energy_meV_per_magnetic_atom": 0}, {"order": "spins opposed in none of the Np2–Np2 pairs at 5.87 Å and all at 7.21 Å", "energy_meV_per_magnetic_atom": 0.0}]}, "ground_state": {"method": "r²SCAN+U", "program": "dft", "energy_above_hull_meV_per_atom": 64}, "notes_on_the_results": {"notes": ["By their coarse meshes of k-points, the list's energies can be several meV off.", "The lowest orders that were compared lie within 1 meV per magnetic atom of each other, so in this method the crystal would order only below about 10 K, if at all, unless other pairs of spins couple more strongly.", "The crystal's relaxation began in space group P-3m1 with 15 atoms in the primitive cell, and didn't keep that symmetry.", "The magnetic order is undecided, since the lowest states are too close to rank with confidence. One of them has a net moment of 1.0 μB per formula unit, and the values are for another. Spins are opposed in 2/3 of the Np2–Np2 pairs at 5.87 Å and in none at 7.21 Å. The spins form alternating (100) layers, 5.1 Å apart.", "This is the lowest state found from five collinear starts. The list's distances and energies, per magnetic atom, are from rougher runs with fewer k-points, on the structure relaxed from parallel spins. With the full k-points, and relaxed only where that promised a gain, this state lies 0.4 meV per magnetic atom below parallel spins. Relaxing this order promised next to no gain, so its structure is the one to which the parallel start relaxed. The list leaves out the state without moments, which lies at +919. The atoms that count as magnetic here are half of the Np.", "The electrons with a U may settle in several states, and this is the lowest that a search found in this cell. The orbitals with a U have less symmetry than the starting structure, and the atoms were free to follow. A run that starts from free atoms' orbitals, with high parallel spins, ends instead in a metal. That lies 17 meV per atom above the lowest state that a search of the orbitals finds, with both on a starting guess that a learned potential had relaxed and DFT hadn't."]}}